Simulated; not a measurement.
{"formula": "Ca5LaIn3", "space_group": "P6_3/mcm", "property": "magnetic ground state among collinear orders", "method": {"name": "r²SCAN", "program": "dft", "known_error": "On metals with no moment on V to Ni or in an f shell in our tests, it told rightly whether a magnet has a net moment or is an antiferromagnet in 4 of 7, gave moments to 7 of 18 that have no magnetic order, and made weak magnets' moments several times too large. Its competing phases and elements may have used any of our builds. Put on one zero, their energies agreed within 0.13 meV per atom in nine of ten, but about one magnetic run in fifty ended in another state."}, "notes": ["The moments are spins alone, and a site's is that within a sphere whose radius is about 0.4 of its atom's shortest bond.", "A label such as Ca1 counts that element's sites, in the structure's order.", "r²SCAN can give a metal moments that are too large, or that the real one lacks, and can choose the wrong order."], "caution": "Some of these results are doubtful; see the notes after them.", "structure": {"cell": {"a": 9.578, "c": 7.263}, "sites": [["Ca", "4d", "1/3", "2/3", 0], ["Ca", "6g", 0.3418, 0, 0.25], ["La", "2b", 0, 0, 0], ["In", "6g", 0.6746, 0, 0.25]], "relaxed_in": "r²SCAN", "starting_structure": "a calculated one from the Alexandria database"}, "values": {"magnetic_order": "ferromagnetic", "kind_of_order_is_decided_in_this_method": true, "net_moment_μB_per_formula_unit": 1.22, "magnetisation_T": 0.049, "site_moments_μB": {"Ca1": 0.07, "Ca2": 0.03, "La": 0.21, "In": 0.05}, "spin_polarisation_at_fermi_level_percent": -6, "list_of_orders": [{"order": "parallel spins", "energy_meV_per_magnetic_atom": 0}, {"order": "no moments", "energy_meV_per_magnetic_atom": 26}]}, "ground_state": {"method": "r²SCAN", "program": "dft", "energy_above_hull_meV_per_atom": 60}, "notes_on_the_results": {"notes": ["By their coarse meshes of k-points, the list's energies can be several meV off.", "The polarisation is averaged over about 0.1 eV, and is negative since it favours the minority spin.", "This is the lowest state found from seven collinear starts. The list's distances and energies, per La, are from rougher runs with fewer k-points, on the structure relaxed from parallel spins. With the two compared states relaxed and with the full k-points, the best other state lies 10.9 meV per La higher. Most of the moment lies outside the spheres of the atoms that count as magnetic, so these energies aren't couplings between those atoms' spins."]}}